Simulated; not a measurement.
{"series": "Exchange of Cl in SiClZ3 with HF, in the gas", "what_changes": "the ligand Z, which stays", "about": "These values are gathered from the members' own records, and the series may have further members that aren't given here. A pair of members is compared in the methods that have both. The methods disagree on it if two put it in opposite orders, each by more than any stated margin, and it's otherwise too close to tell if one is within that margin. Signs are counted likewise. A percentage is null where the mean size is within the margin. Agreement between methods doesn't show that they're right.", "quantities": [{"quantity": "the reaction's enthalpy at 298 K, in kJ/mol", "methods_and_checks": ["Single points, in Gaussian bases, on PBE0-D3(BJ) structures, with shared vibrational and spin–orbit terms. CCSD(T) is in a triple-zeta basis, with MP2's correction to quadruple zeta. A member may never have been made. The check that follows covers only the members that are marked as within it. On 30 measured exchange enthalpies (nearly all the mean, per ligand, of replacing all of a centre's halides, methyls or hydrides with HF or water), ωB97M-V is off by a mean of 5 kJ/mol (11%), and passes the marks that were set beforehand."], "members": [{"member": "SiH3Cl (Z = H)", "note": "It's within the check.", "ωB97M-V": -36.3, "PBE0-D3(BJ)": -28.3, "r²SCAN-D4": -36.8, "ωB97M(2)": -37.4, "CCSD(T)": -38.9}, {"member": "SiMe3Cl (Z = Me)", "note": "It's within the check.", "ωB97M-V": -39.3, "PBE0-D3(BJ)": -31.4, "r²SCAN-D4": -41.3, "ωB97M(2)": -39.0, "CCSD(T)": -40.6}, {"member": "SiCl4 (Z = Cl)", "note": "It's within the check.", "ωB97M-V": -51.3, "PBE0-D3(BJ)": -42.9, "r²SCAN-D4": -54.0, "ωB97M(2)": -51.8, "CCSD(T)": -53.8}], "agreement": {"margin": 4.0, "all methods": {"on_each_member's_sign": {"agree": 3, "disagree": 0}, "on_each_pair's_order": {"agree": 2, "disagree": 0, "too_close_to_tell": 1}}, "PBE0-D3(BJ) against ωB97M-V": {"on_each_member's_sign": {"agree": 3, "disagree": 0}, "on_each_pair's_order": {"agree": 2, "disagree": 0, "too_close_to_tell": 1}, "mean_difference": 8.1, "mean_absolute_difference_as_percent_of_the_mean_size": 19.1, "mean_absolute_difference_in_changes_between_members_as_percent_of_their_mean_size": 3.3}, "r²SCAN-D4 against ωB97M-V": {"on_each_member's_sign": {"agree": 3, "disagree": 0}, "on_each_pair's_order": {"agree": 2, "disagree": 0, "too_close_to_tell": 1}, "mean_difference": -1.73, "mean_absolute_difference_as_percent_of_the_mean_size": 4.1, "mean_absolute_difference_in_changes_between_members_as_percent_of_their_mean_size": 14.7}, "ωB97M(2) against ωB97M-V": {"on_each_member's_sign": {"agree": 3, "disagree": 0}, "on_each_pair's_order": {"agree": 2, "disagree": 0, "too_close_to_tell": 1}, "mean_difference": -0.433, "mean_absolute_difference_as_percent_of_the_mean_size": 1.5, "mean_absolute_difference_in_changes_between_members_as_percent_of_their_mean_size": 9.3}, "CCSD(T) against ωB97M-V": {"on_each_member's_sign": {"agree": 3, "disagree": 0}, "on_each_pair's_order": {"agree": 2, "disagree": 0, "too_close_to_tell": 1}, "mean_difference": -2.13, "mean_absolute_difference_as_percent_of_the_mean_size": 5.0, "mean_absolute_difference_in_changes_between_members_as_percent_of_their_mean_size": 8.7}}}, {"quantity": "the saddle point's enthalpy over the separate reactants at 298 K, in kJ/mol", "methods_and_checks": ["Single points, in Gaussian bases, on PBE0-D3(BJ) structures, with shared vibrational and spin–orbit terms. CCSD(T) is in a triple-zeta basis, with MP2's correction to quadruple zeta. A member may never have been made. The check that follows covers only the members that are marked as within it. A check on 9 measured activation energies (of β-hydride elimination from alkyls of B, Al and Ga, and of the decay of SiH4, Si2H6 and GeH4) missed its marks, as only 5 gave a saddle in PBE0. With ωB97M-V added for such saddles, 9 of the same cases give one, and ωB97M-V is off by a mean of 10 kJ/mol (6.3%), and most on Si2H6, whose saddle lies under its products. Its changes between like molecules are 83% off, and too few are clear for a verdict. Any complex of the two reactants isn't calculated here. Where a Lewis acid meets a base such as NH3 or H2O, the barrier from their complex can be higher by 100 kJ/mol or more."], "members": [{"member": "SiH3Cl (Z = H)", "ωB97M-V": 101.8, "PBE0-D3(BJ)": 99.0, "r²SCAN-D4": 90.9, "ωB97M(2)": 110.4, "CCSD(T)": 114.5}, {"member": "SiMe3Cl (Z = Me)", "ωB97M-V": 105.4, "PBE0-D3(BJ)": 105.5, "r²SCAN-D4": 96.0, "ωB97M(2)": 114.5, "CCSD(T)": 119.2}, {"member": "SiCl4 (Z = Cl)", "ωB97M-V": 119.3, "PBE0-D3(BJ)": 116.2, "r²SCAN-D4": 104.3, "ωB97M(2)": 127.7, "CCSD(T)": 132.2}], "agreement": {"margin": 4.0, "all methods": {"on_each_member's_sign": {"agree": 3, "disagree": 0}, "on_each_pair's_order": {"agree": 2, "disagree": 0, "too_close_to_tell": 1}}, "PBE0-D3(BJ) against ωB97M-V": {"on_each_member's_sign": {"agree": 3, "disagree": 0}, "on_each_pair's_order": {"agree": 2, "disagree": 0, "too_close_to_tell": 1}, "mean_difference": -1.93, "mean_absolute_difference_as_percent_of_the_mean_size": 1.8, "mean_absolute_difference_in_changes_between_members_as_percent_of_their_mean_size": 18.3}, "r²SCAN-D4 against ωB97M-V": {"on_each_member's_sign": {"agree": 3, "disagree": 0}, "on_each_pair's_order": {"agree": 2, "disagree": 0, "too_close_to_tell": 1}, "mean_difference": -11.8, "mean_absolute_difference_as_percent_of_the_mean_size": 10.8, "mean_absolute_difference_in_changes_between_members_as_percent_of_their_mean_size": 32.0}, "ωB97M(2) against ωB97M-V": {"on_each_member's_sign": {"agree": 3, "disagree": 0}, "on_each_pair's_order": {"agree": 2, "disagree": 0, "too_close_to_tell": 1}, "mean_difference": 8.7, "mean_absolute_difference_as_percent_of_the_mean_size": 8.0, "mean_absolute_difference_in_changes_between_members_as_percent_of_their_mean_size": 4.0}, "CCSD(T) against ωB97M-V": {"on_each_member's_sign": {"agree": 3, "disagree": 0}, "on_each_pair's_order": {"agree": 2, "disagree": 0, "too_close_to_tell": 1}, "mean_difference": 13.1, "mean_absolute_difference_as_percent_of_the_mean_size": 12.1, "mean_absolute_difference_in_changes_between_members_as_percent_of_their_mean_size": 6.3}}}]}